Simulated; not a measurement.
{"formula": "Ba2AsSe3Br", "space_group": "Pnma", "property": "point defect", "of": {"defect": "Br vacancy"}, "method": {"name": "HSE06 supercell at one k-point, with the atoms held where r²SCAN+rVV10 left them after a search in PBEsol, and corrected for its size", "program": "VASP 6.6.1, with our DFT code for the band gap and the permittivities, and pydefect 0.10.1 for the correction", "known_error": "Seven anion vacancies' levels were 0.5 eV from measured ones on average."}, "notes": ["Charges from +1 to −1 were calculated, in a supercell of 56 atoms whose images lie 12.3 Å apart. There, at one mean-value k-point, away from Γ, VASP relaxed seven defect structures with PBEsol, and then, with r²SCAN+rVV10, the best at each charge that the defect held. A relaxation stops, often at its first step in the second functional, once it is predicted to gain under 4 meV more in the first or 8 meV in the second, and that gain is counted. One that runs out of steps may have up to 50 meV left. The size correction (after Kumagai and Oba) uses a static permittivity of 9 to 25 by axis.", "Only the nearest neighbours are listed, so longer bonds may be left out.", "The remaining notes are on the crystal's structure and ground state.", "The gap in r²SCAN+rVV10 is typically 20 to 30% too narrow, by our tests."], "caution": "Some of these results are doubtful; see the notes after them.", "values": {"host_band_gap_eV": 2.59, "stable_charges": [1, -1], "further_charges_may_be_stable": true, "transition_levels": [{"charges": "+1/-1", "above_valence_band_eV": 2.02, "below_conduction_band_eV": 0.57}]}, "structure": {"cell": {"a": 12.281, "b": 7.091, "c": 9.993}, "sites": [["Ba", "4c", 0.1291, 0.25, 0.1421], ["Ba", "4c", 0.1592, 0.25, 0.6901], ["As", "4c", 0.4117, 0.25, 0.9715], ["Se", "4c", 0.395, 0.25, 0.2089], ["Se", "8d", 0.209, 0.0017, 0.4175], ["Br", "4c", 0.4479, 0.25, 0.6081]], "relaxed_in": "r²SCAN+rVV10", "starting_structure": "a calculated one from the Open Quantum Materials Database"}, "ground_state": {"method": "r²SCAN+rVV10", "program": "our DFT code", "energy_above_hull_meV_per_atom": 0, "magnetic_order": "none"}, "notes_on_the_results": {"notes": ["VASP then ran HSE06 on three of the defect's structures and on the perfect cell, with the atoms held. Those are the states that were stable in r²SCAN or might become so, and the hybrid hasn't tested any other charge. The valence-band top is the perfect cell's highest level, moved by r²SCAN's step from its k-point to the true top, and the gap of 2.6 eV is HSE06's by our DFT code.", "As the Fermi level rises through the gap, the defect's charge goes from +1 to −1. (+1/−1) lies 2.02 eV above the valence-band top and 0.57 eV below the conduction-band bottom. It takes more than one electron at once (negative U), and there the charge 0 lies 0.52 eV higher by a hydrogen-like estimate.", "Counting from the valence-band top, the study from r²SCAN+rVV10's energies, in the same gap, has (+1/−1) at 1.89 eV.", "At a charge of +1, its 5 nearest Ba (at first 3.29 to 3.69 Å away) move about 0.15 Å outwards, its nearest As (at first 3.66 Å away) moves about 0.1 Å inwards, and its 2 nearest Se (at first 3.92 Å away) move about 0.15 Å inwards. At a charge of −1, one As atom nearby moves 1.4 Å towards the site, and then has 2 Se at 2.39 Å.", "The study in r²SCAN has these doubts, which the hybrid hasn't tested. With the Fermi level at the conduction-band bottom, Se on Br's site and a distant vacancy of Se together cost 1.4 eV less, so there this vacancy may turn into such a pair.", "HSE06 often makes so wide a gap too narrow, by a few tenths of an eV or, in the widest, by over 2 eV, so levels may lie further from one edge or both than is given, and one just inside the true gap may be missed."]}, "run_times": {"this_property": ["Our DFT code, r²SCAN single point (28 atoms, 12 k-points): 19 s on 4 vCPUs (Intel Xeon).", "Our DFT code, r²SCAN single point (28 atoms, 54 k-points): 11 s on 16 vCPUs (AMD EPYC).", "Our DFT code, r²SCAN single point with band energies, 3 runs (28 atoms): from 14 s (24 k-points, bands at 4 k-points) to 52 s (12 k-points, bands at 49 k-points) on 16 vCPUs (Intel Xeon), summing to 99 s.", "Our DFT code, HSE06 single point with band energies (28 atoms, 12 k-points, bands at 3 k-points): 6.1 min on 32 vCPUs (Intel Xeon).", "Our DFT code, r²SCAN DFPT Γ-point phonons, permittivity and Born charges with their ground state (28 atoms, 24 k-points, 72-point k-mesh for the density and further k-points of its own for the field's response): 9.6 min on 16 vCPUs (Intel Xeon).", "Our DFT code, r²SCAN DFPT Γ-point phonons with their ground state (28 atoms, 72 k-points): 7.7 min on 16 vCPUs (Intel Xeon).", "pydefect, finite-size charge corrections, 11 runs: 2 to 3 s each on 4 vCPUs, summing to 26 s.", "Its runs, timed or not, include those on the perfect crystal, and the semilocal search for the defect's structures."]}}